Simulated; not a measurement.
{"formula": "KLuS2", "space_group": "R-3m", "property": "electric field gradients and quadrupole couplings", "method": {"name": "r²SCAN", "program": "dft", "known_error": "In our tests on 74 crystals, 83 quadrupole couplings of various elements lay typically 10% from the measured ones, and within 25% four times in five, though small ones can be far off."}, "notes": ["The gradients are for atoms at rest. Vzz is the tensor's principal value of largest size. A coupling is the size of eQVzz/h, for the isotope's tabulated quadrupole moment Q (Stone, IAEA, INDC(NDS)-0833, 2021).", "Spin–orbit coupling is left out, which can move the gradients at and beside Lu. In our tests it moved some heavy elements' by next to nothing, and Bi's in Bi₂Se₃ by over half.", "The remaining notes are on the crystal's structure and ground state.", "The gap in r²SCAN is typically 20 to 30% too narrow, by our tests."], "structure": {"cell": {"a": 3.952, "c": 21.904}, "sites": [["K", "3a", 0, 0, 0], ["Lu", "3b", 0, 0, 0.5], ["S", "6c", 0, 0, 0.2331]], "relaxed_in": "r²SCAN", "starting_structure": "a measured one from the Crystallography Open Database"}, "values": {"sites": {"K": {"Vzz_1e21_V_per_m2": -2.19, "asymmetry": 0.0, "Vzz_axis": "along c", "isotope": "39K", "quadrupole_coupling_size_MHz": 3.2, "highest_NQR_line_MHz": 1.6}, "Lu": {"Vzz_1e21_V_per_m2": 4.04, "asymmetry": 0.0, "isotope": "175Lu", "quadrupole_coupling_size_MHz": 341, "highest_NQR_line_MHz": 73.1}, "S": {"Vzz_1e21_V_per_m2": -0.3, "asymmetry": 0.0, "isotope": "33S", "quadrupole_coupling_size_MHz": 0.498, "highest_NQR_line_MHz": 0.249}}}, "ground_state": {"method": "r²SCAN", "program": "dft", "energy_above_hull_meV_per_atom": 0, "magnetic_order": "none"}, "run_times": {"this_property": ["r²SCAN single point with electric field gradients (4 atoms, 400 k-points): 5 s on 4 vCPUs (AMD EPYC)."]}}